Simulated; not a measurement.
{"property": "adsorption energy beyond DFT", "adsorbate": "InMe3", "adsorbate_name": "trimethylindium", "adsorbate_formula": "C3H9In", "surface": "α-quartz SiO₂(0001) with 9.7 geminal silanols per nm²", "series": ["Adsorption of the compounds MMe3 on α-quartz SiO₂(0001) with 9.7 geminal silanols per nm², changing the central atom M", "Adsorption of InMe3 on hydroxylated SiO₂, changing its form and face", "Adsorption of InMe3 on α-quartz SiO₂(0001), changing how the surface is ended"], "definition": "The energy of the slab with one adsorbate, less those of the relaxed clean slab and the free adsorbate, so that a negative one means binding. It has no zero-point, thermal or spin–orbit term.", "slab": "The slab was cut from the bulk crystal, with five planes of Si. Its lowest layers are held at the bulk's places, and their cut bonds are capped with OH. Its top was annealed with the learned potential PET-MAD-S 1.6, and r²SCAN+rVV10 then chose among several forms. Its cell has 35 Si, 84 O and 28 H, and one adsorbate on one side, which is 0.70 per nm².", "structures": "A value beyond DFT is from single points on r²SCAN+rVV10's lattice and structures, and not at its own minimum. The structure with the adsorbate is the lowest found in which it stays whole, from poses that learned potentials proposed. Its In is bonded to 1 O of the surface.", "methods": {"RPA": "Exact exchange and the RPA's correlation on PBEsol's orbitals, with PAW, cutoffs of 570 eV for the orbitals and 200 eV for the response, and the DFT code's own corrections for that cutoff and for the mesh. It takes the whole slab, without spin, in a cell 24 Å high, with the Γ point, and the free adsorbate in a box. rSE adds renormalised single excitations.", "CCSD(T)-corrected": "The slab's value in RPA+rSE, plus CCSD(T)'s less RPA+rSE's on the slab's atoms that lie round the adsorbate, which are cut alike from the clean slab. With H on their 9 cut bonds they make a cluster of 2 separate pieces, H8O7Si3 and H8O5Si3. CCSD(T) is MP2, extrapolated from triple- and quadruple-zeta sets with half of the counterpoise correction, plus its difference from MP2 in the smaller set, with frozen cores, frozen natural orbitals and a tolerance of 1 meV. The sets are correlation-consistent, with diffuse functions on O, and core–valence ones on In, with a pseudopotential past Ni. The cluster's RPA is extrapolated like its MP2, and its functionals take the larger set.", "the functionals": "Plane-wave PAW DFT, with a dipole correction and Gaussian smearing of 0.01 eV, extrapolated to none. r²SCAN+rVV10 relaxed the slabs at a cutoff of 570 eV with the Γ point. rev-vdW-DF2, RPBE-D3, HSE06-D3 and ωB97M-V are self-consistent single points on those structures, at 510 eV (570 for ωB97M-V). D3 is the dftd3 library's, with zero damping for RPBE and Becke–Johnson damping for HSE06. The free adsorbate is in a box, at Γ, relaxed from a conformer that the learned potential OrbMol chose. The DFT code's cutoffs are the middle of a smooth edge, and its single points have its search for lower electronic states. The slab's runs have no spin, and that with the adsorbate was tested for a magnetic state."}, "known_errors": {"beyond DFT": "This sort of face and adsorbate is unchecked against measurements. Against 14 measured energies of small molecules on hydroxylated silica, CCSD(T)-corrected erred by 0.43 eV (79%) on average, nearly all by binding too strongly, which missed our marks; r²SCAN+rVV10 erred by 0.51 eV (95%) in the same cases. All but one set a powder against the best site of one patch of glass, which is a hollow or a strained Si. In tests of convergence alone, a finer mesh or a higher response cutoff moved the RPA by 0.01 eV (1%) on average. A larger cluster moved the corrected value by 0.01 eV (1%). It also keeps the difference between RPA+rSE in plane waves and in Gaussians, which was 0.02 eV (2%) on average and 0.09 eV at most.", "the functionals": "Against 14 measured energies of small molecules on hydroxylated silica, r²SCAN+rVV10 failed our check. It missed them by 0.51 eV on average (95% of their mean), mostly binding too strongly, and changes between like cases by 0.30 eV (326%). The other methods' errors in the energies were 83% in rev-vdW-DF2, 78% in RPBE-D3, 101% in HSE06-D3 and 93% in ωB97M-V. All but one of those cases set a powder against the best site of a small patch of glass, which has deep hollows and strained Si. They leave out additions across a Si–O bond, by a rule made after the first results. On quartz, the one crystal, r²SCAN+rVV10's error was 5%. None of those adsorbates had In. In 76 adsorptions of molecules on silicon and, less often, its oxide and nitride, mostly weak ones, the mean differences from our values corrected to CCSD(T) were 8% (0.05 eV) for r²SCAN+rVV10, 10% for rev-vdW-DF2, 12% for ωB97M-V, 15% for RPBE-D3 and 17% for HSE06-D3. In 70 random cases, two searches that were at least as thorough as this one differed by over 0.05 eV in five (by up to 1.2 eV, or about 50%), and in a sixth only one of them found a minimum with the molecule whole. So a lower structure is missed in a few per cent or more. In 25 cases, 1.3 to 2 times the area moved the energy by 0.02 eV on average (1%), and 0.19 at most. In 27 cases on nine crystalline faces, a slab half as thick again moved it by 0.01 eV on average (1%) and 0.08 at most, but on rutile TiO₂(110) the thickness moved it by up to 0.3 eV (12%)."}, "doubts": ["Some of these results are doubtful; see the notes after them."], "adsorption_energy_eV": {"CCSD(T)-corrected": -0.63, "RPA+rSE": -0.67, "RPA": -0.5, "r²SCAN+rVV10": -0.79, "rev-vdW-DF2": -0.57, "RPBE-D3": -0.47, "HSE06-D3": -0.73, "ωB97M-V": -0.74}, "agreement": "All the methods agree on the sign.", "by_how_much_each_binds_more_than_that_CCSD(T)_value_percent": {"RPA+rSE": 6, "RPA": -21, "r²SCAN+rVV10": 25, "rev-vdW-DF2": -10, "RPBE-D3": -25, "HSE06-D3": 16, "ωB97M-V": 17}, "parts_of_RPA+rSE_eV": {"without_correlation": 0.47, "RPA_correlation": -0.97, "single_excitations": -0.17}, "the_cluster": {"adsorption_energy_on_it_alone_eV": {"r²SCAN+rVV10": -0.57, "ωB97M-V": -0.51, "Hartree–Fock": 0.21, "MP2": -0.47, "RPA": -0.36, "RPA+rSE": -0.52, "CCSD(T)": -0.47}, "the_slab's_CCSD(T)_value_with_r²SCAN+rVV10_in_place_of_RPA+rSE_eV": -0.69, "whole_counterpoise_correction_of_extrapolated_MP2_eV": 0.015, "largest_T1_diagnostic": 0.012, "structure": {"about": "In Å, with z along the outward normal. The cluster's last 9 H are its caps.", "adsorbate": ["In 0.00 0.00 0.00", "C 0.70 2.06 -0.13", "H -0.02 2.75 0.31", "H 0.84 2.34 -1.18", "H 1.66 2.20 0.38", "C 1.52 -1.60 -0.14", "H 2.52 -1.34 0.22", "H 1.60 -1.98 -1.16", "H 1.16 -2.42 0.48", "C -1.98 -0.55 0.67", "H -2.06 -0.50 1.76", "H -2.72 0.13 0.25", "H -2.22 -1.57 0.36"], "cluster": ["Si 1.63 -1.92 -4.92", "Si 0.69 2.79 -4.93", "O -1.96 0.76 -4.49", "O 2.66 -0.83 -4.34", "O 1.75 3.87 -4.39", "O 1.15 -2.79 -3.63", "O 0.22 1.92 -3.65", "Si -0.10 -3.70 -3.17", "Si -1.10 1.12 -3.18", "Si 3.69 -0.51 -3.12", "Si 2.69 4.27 -3.13", "O -1.07 -2.78 -2.21", "O -1.99 2.09 -2.21", "O 2.96 0.44 -2.02", "O 1.79 5.19 -2.12", "H -2.02 -3.02 -2.21", "H -2.95 1.88 -2.17", "H 2.38 0.03 -1.36", "H 0.84 4.97 -2.08", "O -0.58 -0.18 -2.35", "O 4.41 -1.80 -2.46", "O 3.48 3.05 -2.42", "H -0.91 -1.11 -2.42", "H 3.99 -2.66 -2.26", "H 3.10 2.18 -2.17", "H 2.29 -2.77 -5.94", "H 0.43 -1.31 -5.54", "H 1.34 1.96 -5.97", "H -0.50 3.44 -5.54", "H -2.58 0.09 -4.78", "H -0.90 -4.04 -4.37", "H 0.56 -4.83 -2.48", "H 4.81 0.29 -3.65", "H 3.82 5.11 -3.62"]}}, "notes_on_the_results": {"doubts": ["CCSD(T)'s value moves by 0.06 eV if r²SCAN+rVV10 takes RPA+rSE's place, so it is less sure than usual."]}, "run_times": ["r²SCAN+rVV10 and ωB97M-V on capped clusters or the free adsorbate, in a quadruple-zeta basis, in the DFT code (47 atoms): 13 s on one H200.", "r²SCAN+rVV10 and ωB97M-V on capped clusters or the free adsorbate, in a quadruple-zeta basis, in the DFT code (13 atoms): 13 s on 16 vCPUs (Intel Xeon).", "MP2 on capped clusters or the adsorbate, in triple- and quadruple-zeta bases, in the DFT code (47 atoms): 119 s on one H200.", "MP2 on capped clusters or the adsorbate, in triple- and quadruple-zeta bases, in the DFT code (13 atoms): 10 s on 16 vCPUs (AMD EPYC).", "the RPA on PBEsol's orbitals, for capped clusters or the adsorbate, in triple- and quadruple-zeta bases, in the DFT code (47 atoms): 158 s on one H200.", "the RPA on PBEsol's orbitals, for capped clusters or the adsorbate, in triple- and quadruple-zeta bases, in the DFT code (13 atoms): 15 s on 16 vCPUs (AMD EPYC).", "CCSD(T) on capped clusters or the free adsorbate, in a triple-zeta basis, in the DFT code (47 atoms): 41 s on one H200.", "CCSD(T) on capped clusters or the free adsorbate, in a triple-zeta basis, in the DFT code (13 atoms): 19 s on 16 vCPUs (AMD EPYC).", "the RPA on PBEsol's orbitals, in the DFT code (160 atoms): 82 s on one H200.", "the RPA on PBEsol's orbitals, in the DFT code (147 atoms): 77 s on one H100.", "the RPA on PBEsol's orbitals, for the free adsorbate, in the DFT code (13 atoms): 40 s on one H200."]}